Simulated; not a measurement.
{"formula": "InVO4", "space_group": "C2/m", "property": "Seebeck coefficient against doping and temperature", "of": {"carriers": "holes"}, "method": {"name": "Boltzmann equation at a constant relaxation time, on r²SCAN's bands with spin–orbit coupling", "program": "The DFT code and BoltzTraP2 26.3.1"}, "notes": ["BoltzTraP2 interpolated the bands from 77 k-points that symmetry leaves distinct, and misses further points near the edges by about 2 meV.", "Each mass is that of one parabolic band with as many holes and the same conductivity or Seebeck coefficient.", "The values without an axis are for grains of all orientations side by side. In so low a symmetry the axes are the conductivity's principal ones, which are found anew at each doping and temperature.", "While one sign of carrier conducts, the coefficient depends on how the relaxation time changes with energy, and not on its length. The second set of values has scattering in proportion to the density of states, which in doped crystals missed measurements by more, nearly always falling short, and sometimes had the wrong sign.", "Doping only moves the Fermi level in the static crystal's bands, which is crude at 10²¹ per cm³. Phonon drag and polarons are left out, and whether the crystal can be so doped or so heated isn't calculated.", "The remaining notes are on the crystal's structure and ground state.", "A real form can lie above another if it is made at high pressure or temperature. DFT can also misrank two forms, as r²SCAN puts rutile above anatase, and hcp Co above bcc.", "In our tests on thirteen oxides of pentavalent V, the gap in r²SCAN was from 13% narrower than the measured one to 30% wider, and more often wider."], "caution": "Some of these results are doubtful; see the notes after them.", "structure": {"cell": {"a": 10.305, "b": 9.43, "c": 7.059, "beta": 104.82}, "sites": [["In", "4g", 0, 0.1875, 0], ["In", "4i", 0.2111, 0, 0.3684], ["V", "4h", 0, 0.252, 0.5], ["V", "4i", 0.2732, 0, 0.9051], ["O", "4i", 0.1412, 0, 0.0388], ["O", "4i", 0.2067, 0, 0.6622], ["O", "8j", 0.048, 0.1554, 0.313], ["O", "8j", 0.1324, 0.3498, 0.6078], ["O", "8j", 0.1402, 0.3512, 0.0269]], "relaxed_in": "r²SCAN", "starting_structure": "a calculated one from the Materials Project"}, "values": {"net_doping_per_cm3": [1e+18, 1e+19, 1e+20, 1e+21], "seebeck_coefficient_microvolt_per_K": {"300 K": [660, 462, 268, 101], "600 K": [760, 561, 364, 178], "900 K": [819, 621, 423, 231]}, "seebeck_coefficient_with_scattering_by_density_of_states_microvolt_per_K": {"300 K": [597, 399, 207, 30], "600 K": [691, 492, 295, 106], "900 K": [754, 555, 358, 166]}, "seebeck_coefficient_by_axis_microvolt_per_K": {"best conducting": {"300 K": [665, 467, 272, 104], "600 K": [752, 554, 356, 165], "900 K": [802, 603, 405, 210]}, "second": {"300 K": [654, 456, 260, 85], "600 K": [753, 554, 358, 173], "900 K": [815, 617, 419, 228]}, "third": {"300 K": [658, 460, 272, 152], "600 K": [824, 626, 430, 252], "900 K": [891, 693, 495, 303]}}, "conductivity_over_relaxation_time_1e18_per_ohm_m_s": {"300 K": [0.0083, 0.083, 0.81, 6.2], "600 K": [0.0049, 0.049, 0.48, 4.0], "900 K": [0.0033, 0.033, 0.32, 2.9]}, "conductivity_over_relaxation_time_by_axis_1e18_per_ohm_m_s": {"best conducting": {"300 K": [0.013, 0.13, 1.3, 10], "600 K": [0.0077, 0.077, 0.75, 6.3], "900 K": [0.0049, 0.048, 0.48, 4.2]}, "second": {"300 K": [0.01, 0.099, 0.97, 6.9], "600 K": [0.0055, 0.055, 0.54, 4.4], "900 K": [0.0036, 0.036, 0.35, 3.2]}, "third": {"300 K": [0.002, 0.019, 0.18, 1.5], "600 K": [0.0015, 0.015, 0.15, 1.4], "900 K": [0.0014, 0.014, 0.14, 1.4]}}, "fermi_level_below_the_valence_band_top_eV": {"300 K": [-0.14, -0.08, -0.01, 0.07], "600 K": [-0.35, -0.23, -0.11, 0.03], "900 K": [-0.58, -0.4, -0.22, -0.04]}, "conductivity_mass_in_electron_masses": {"300 K": [3.4, 3.4, 3.5, 4.5], "600 K": [5.8, 5.8, 5.9, 7.0], "900 K": [8.6, 8.6, 8.7, 9.6]}, "seebeck_mass_in_electron_masses": {"300 K": [3.6, 3.6, 3.6, 3.6], "600 K": [3.9, 3.9, 3.9, 4.0], "900 K": [4.2, 4.2, 4.2, 4.2]}, "highest_power_factor_over_relaxation_time_1e10_W_per_m_K2_s": {"300 K": 7.6, "600 K": 13, "900 K": 16}, "doping_at_that_power_factor_per_cm3": {"300 K": 4e+20, "600 K": 1e+21, "900 K": 1e+21}, "seebeck_coefficient_at_that_power_factor_microvolt_per_K": {"300 K": 163, "600 K": 178, "900 K": 231}, "gap_of_these_bands_eV": 3.35}, "ground_state": {"method": "r²SCAN", "program": "dft", "energy_above_hull_meV_per_atom": 24, "magnetic_order": "none"}, "notes_on_the_results": {"notes": ["The bands have a gap of 3.35 eV, against a gap of 3.35 eV without spin–orbit coupling.", "Within 0.3 eV of their top, the valence bands have maxima at the zone-boundary point k = (1, 0, −0.5) (one valley), at the zone-boundary point k = (1, 0, −0.5) (one valley, 0.10 eV lower), at a point near k = (0.8, 0, −0.55) (2 valleys, 0.17 eV lower) and at the zone-boundary point k = (0.5, 0.5, −0.5) (one valley, 0.26 eV lower). Here k is in the reciprocal axes of the conventional cell. Valleys with a barrier of under 15 meV between them count as one.", "The highest power factor is sought among the dopings of 10¹⁷ to 10²¹ per cm³ that give the coefficient the carriers' own sign, and leave the Fermi level within 0.5 eV of the gap. At 600 and 900 K it is still rising at one of those limits.", "The remaining notes are on the crystal's structure and ground state.", "The crystal lies 24 meV per atom above another structure of this formula, a measured one (COD 2106117) in space group Cmcm."], "on_the_method": {"known_error": "In our only tests with gaps over 1 eV in r²SCAN, on three oxides and TiCoSb, whose gaps reach 2.2 eV, it fell short of all 14 measured coefficients, typically by a third."}}, "run_times": {"this_property": ["r²SCAN+SOC single point with band energies, 2 runs (24 atoms, 36 k-points): 22 s (bands at 39 k-points) and 59 s (bands at 78 k-points) on 16 vCPUs (AMD EPYC).", "BoltzTraP2, band interpolation and Boltzmann transport (24 atoms, 24 bands, 77 irreducible k-points): 5 s on 4 vCPUs (AMD EPYC).", "BoltzTraP2, band interpolation and search for valleys (24 atoms, 24 bands, 77 irreducible k-points): 2 s on 4 vCPUs (AMD EPYC).", "Together these used 22 vCPU-minutes."]}}